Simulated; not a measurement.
{"formula": "Tl2Te", "space_group": "C2/c", "property": "relaxed structure and ground state", "method": {"name": "rVV10", "program": "VASP 6.6.1", "in_general": "The crystal is relaxed with density functional theory in VASP, a plane-wave PAW code, using rVV10, a nonlocal van der Waals functional, with spin. DFT starts from a learned potential's guess (PET-MAD or PET-OMat) where that lies near the starting structure, and from the starting structure too where the guess goes far. A few collinear magnetic orders are tried wherever a moment survives, and the relaxation keeps the starting symmetry unless such an order lowers it. All this is at 0 K, for perfectly ordered crystals, without zero-point energy, spin–orbit coupling or a Hubbard U. VASP gives the energies, forces and stresses, and our own optimiser moves the atoms and the cell, with the stress corrected for the finite cutoff.", "caveats": ["Spin–orbit coupling, which is left out, may narrow or close this gap. In our tests on 202 insulators with thallium, pooled over methods from PBE and r²SCAN to hybrids and G₀W₀, it took 0.15 eV off the gap in the median, and up to 1.0."]}, "structure": {"cell": {"a": 16.13, "b": 9.187, "c": 31.873, "beta": 101.02}, "sites": [["Tl", "8f", 0.0033, 0.2313, 0.1438], ["Tl", "8f", 0.0437, 0.2651, 0.8086], ["Tl", "8f", 0.083, 0.1028, 0.5872], ["Tl", "8f", 0.0868, 0.4168, 0.9305], ["Tl", "8f", 0.1052, 0.4349, 0.2403], ["Tl", "8f", 0.1318, 0.4727, 0.0388], ["Tl", "8f", 0.1436, 0.0783, 0.0019], ["Tl", "8f", 0.1455, 0.0512, 0.6966], ["Tl", "8f", 0.1985, 0.0916, 0.3133], ["Tl", "8f", 0.2129, 0.2344, 0.44], ["Tl", "8f", 0.2165, 0.2326, 0.1209], ["Te", "4e", 0, 0.0953, 0.25], ["Te", "8f", 0.0342, 0.2421, 0.4838], ["Te", "8f", 0.0975, 0.4228, 0.6308], ["Te", "8f", 0.1181, 0.0719, 0.8965], ["Te", "8f", 0.1658, 0.4265, 0.3537], ["Te", "8f", 0.2332, 0.2572, 0.774]], "relaxed_in": "rVV10", "starting_structure": "a measured one from the Crystallography Open Database", "before_relaxation": {"space_group": "C2/c", "cell": {"a": 15.662, "b": 8.987, "c": 31.196, "beta": 100.76}, "sites": [["Tl", "8f", 0.0086, 0.2388, 0.1425], ["Tl", "8f", 0.0395, 0.2594, 0.8078], ["Tl", "8f", 0.083, 0.0902, 0.5849], ["Tl", "8f", 0.083, 0.4103, 0.9298], ["Tl", "8f", 0.1055, 0.4425, 0.2383], ["Tl", "8f", 0.1348, 0.4749, 0.036], ["Tl", "8f", 0.1456, 0.0757, 0.0003], ["Tl", "8f", 0.1486, 0.0452, 0.695], ["Tl", "8f", 0.195, 0.0964, 0.3124], ["Tl", "8f", 0.2144, 0.2439, 0.4379], ["Tl", "8f", 0.2205, 0.2372, 0.1204], ["Te", "4e", 0, 0.0988, 0.25], ["Te", "8f", 0.0317, 0.2437, 0.4825], ["Te", "8f", 0.1048, 0.41, 0.6284], ["Te", "8f", 0.1131, 0.0634, 0.895], ["Te", "8f", 0.1584, 0.434, 0.3511], ["Te", "8f", 0.2307, 0.2498, 0.774]]}}, "values": {"volume_Å3_per_atom": 35.12, "density_g_per_cm3": 8.45, "formation_energy_eV_per_atom": -0.279, "band_gap_eV": 0.57, "least_direct_gap_eV": 0.63, "magnetic_order": "none"}, "measured": ["Measured at 293 K: a = 15.662 Å, b = 8.987 Å, c = 31.196 Å and β = 100.76° (Černý et al., Acta Crystallographica C, 2002; COD 2012689). The relaxed volume is 7.5% larger. In the measured cell, the relaxed fractional coordinates put every atom within 0.19 Å of its measured place."], "notes_on_the_results": {"notes": ["Relaxed Tl₂Te: space group C2/c, 66 atoms in the primitive cell, 35.12 Å³ per atom, 8.45 g/cm³", "Neighbours: Tl1 has 5 Te at 3.28 to 4.00 Å and 6 Tl at 3.65 to 3.98 Å [1 more Te at 4.55 Å]. Tl2 and Tl5 have 5 Te at 3.25 to 3.80 Å and 4 Tl at 3.57 to 3.79 Å. Tl3 has 3 Te (1 at 3.24, 1 at 3.39 and 1 at 3.48 Å) and 6 Tl at 3.47 to 3.94 Å [2 more Te at 4.13 to 4.14 Å]. Tl4 has 5 Te at 3.23 to 3.99 Å and 8 Tl at 3.43 to 4.11 Å. Tl6 has 3 Te (1 at 3.23, 1 at 3.37 and 1 at 3.38 Å) and 3 Tl (1 at 3.43, 1 at 3.44 and 1 at 3.49 Å). Tl7 has 3 Te (1 at 3.31, 1 at 3.35 and 1 at 3.42 Å) and 4 Tl at 3.48 to 3.86 Å. Tl8 has 4 Te at 3.22 to 3.71 Å and 3 Tl (1 at 3.47, 1 at 3.61 and 1 at 3.65 Å) [TlTe₄, all to one side, with angles of 72 to 159°; 1 more Te at 4.00 Å]. Tl9 has 6 Te at 3.42 to 3.52 Å [TlTe₆ octahedron, angles 86 to 93°]. Tl10 has 3 Te (1 at 3.23, 1 at 3.37 and 1 at 3.44 Å) and 6 Tl at 3.44 to 3.97 Å. Tl11 has 4 Te at 3.30 to 3.75 Å and 4 Tl at 3.49 to 3.87 Å. Te1 has 10 Tl at 3.43 to 3.80 Å. Te2 has 9 Tl at 3.35 to 4.00 Å. Te3 has 8 Tl at 3.23 to 3.75 Å. Te4 and Te6 have 8 Tl at 3.22 to 3.55 Å. Te5 has 8 Tl at 3.23 to 3.71 Å.", "DFT ends in this structure both from the starting structure and from a learned potential's guess.", "Formation energy: −0.279 eV per atom, from hcp Tl (space group P6_3/mmc) and trigonal Te (space group P3_121).", "Magnetism: no moments survive from a start with parallel spins.", "Band gap (rVV10): 0.57 eV, indirect, from Γ to the zone-boundary point k = (1, 0, 0). The least direct gap is 0.63 eV, at Γ. Spin–orbit coupling, which is left out, may narrow or close this gap. In our tests on 202 insulators with thallium, pooled over methods from PBE and r²SCAN to hybrids and G₀W₀, it took 0.15 eV off the gap in the median, and up to 1.0. Here k is in the reciprocal axes of the conventional cell."]}, "run_times": {"this_calculation": ["The learned potential PET-MAD, first guess at the structure, which DFT may not use (66 atoms): 12 s on 4 vCPUs (Intel Xeon).", "VASP, rVV10 single point, 2 runs (66 atoms, 4 k-points, spin-polarised, light settings): 20 to 62 min each on 32 vCPUs.", "The learned potential PET-OMat, finite-difference Hessian to precondition DFT's relaxation, 3 runs (66 atoms): 25 to 28 s each on 4 vCPUs, summing to 78 s.", "VASP, rVV10 relaxation, 3 runs (66 atoms): from 82 min (4 k-points, 6 steps) to 8.3 h (9 k-points, 9 steps) on 32 vCPUs, summing to 11 h.", "VASP, rVV10 single point with band energies (66 atoms, 12 k-points, bands at 97 k-points): 4.3 h on 32 vCPUs (AMD EPYC).", "Together these used 543 vCPU-hours."]}}